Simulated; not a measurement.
{"conductor": "Mo (bcc)", "grain_boundary": "asymmetric 33.6° boundary (-2 -13 5)/(-3 -3 2) (Σ33)", "series": ["Asymmetric high-angle grain boundaries in Mo (bcc)", "The asymmetric 33.6° boundary (-2 -13 5)/(-3 -3 2) (Σ33) in cubic conductors"], "method_of_the_energies": "Plane-wave PAW DFT in our DFT code, at 0 K, without vibrations or spin–orbit coupling. The periodic cell has 280 atoms, and two boundaries about 16 Å apart, which an inversion makes alike. r²SCAN relaxed its atoms (to 0.015 eV/Å, on a coarser mesh, and without the program's test for saddles) and its third vector. The energies are single points on a mesh of 16 k-points in the whole zone, in a single layer along the normal, with a Gaussian smearing of 0.15 eV extrapolated to none, and with the search for lower electronic states on. Those in PBEsol and RPBE are on r²SCAN's structures, scaled evenly to each method's own bulk volume. The plane waves fade out smoothly around 450 eV in r²SCAN, 450 eV in PBEsol and 450 eV in RPBE. The boundary's energy is the excess over the perfect crystal, on the same k-points in the plane, so that much of their error cancels.", "method_of_the_resistance": "Landauer transmission at zero bias between two semi-infinite perfect crystals, from plane-wave PAW DFT in our DFT code, in r²SCAN, PBEsol and LAK (the meta-GGA of Lebeda, Aschebrock and Kümmel), all on one structure. The junction's potential comes from a slab of 406 atoms, with about 15 Å or more of each crystal, k-points that span 38 Å or more, a Gaussian smearing of 0.1 eV and no search for lower electronic states. Each crystal's potential comes from a bulk run of its own. The plane waves fade out smoothly around 450 eV in r²SCAN, 300 eV in PBEsol and 570 eV in LAK. The conductance per area, G, is averaged over the electrons' energies at 300 K, with the atoms at rest, and is summed over 42 inequivalent k-points in r²SCAN, on a fixed mesh of 10×8. With G₁ and G₂ the perfect crystals' ballistic conductances, the specific resistance is 1/G − (1/G₁ + 1/G₂)/2, a formula that takes the arriving electrons' directions to be randomised. 1 fΩ m² is 10⁻¹⁵ Ω m². The junction is one boundary of the periodic cell, cut midway to the next on each side, and not relaxed again. The program's second, refined self-consistent run was left out.", "structure_found_by": "Learned potentials only proposed the structures. 2 independent searches, and one more from their best, made 3,044 trials on the learned NEP89 and PET-MAD-XS, many with annealing, that varied the grains' slide and the boundary's number of atoms. The learned PET-MAD ranked the best. r²SCAN relaxed 5 candidates, and this is the lowest that ended soundly, as the relaxation's mesh ranked them. No larger repeat was tried, and the search kept the boundary to a layer about 10 Å thick.", "tests": "These tests began from our usual meshes, which have a single layer of k-points along the normal. We tested one randomly drawn high-angle boundary in each of nine conductors, in r²SCAN. Grains about 1.7 times as thick changed the energy by at most 3%. Outside MoSi2, they changed the resistance by 4% in Cu and by under 2% in the rest. In six, 18 Å of each crystal in place of 11, and a finer sum over k-points, each changed the resistance by under 1%. MoSi2's changed by 7% with a longer slab and by 2% with a finer sum. Searches twice as long, from other seeds, changed the energy by at most 1.9% for eight boundaries in elemental metals and eight in compounds, but two of their resistances by 5 and 9%. For one boundary each in CoAl, RhAl, IrAl, NiSi and NiSi2, 22 Å of each crystal in place of 15 changed the resistance by at most 0.4%, though a crystal's potential had strayed by up to 0.5 eV. On 15 ordered grain boundaries in 11 conductors, 25 Å of each crystal in the slab changed the resistance by at most 0.5%. As a second code, SIESTA with TBtrans repeated 21 of our smaller general boundaries and faults in PBEsol, on the same structures and by the same formula. Of those, 9 had guests, and all were drawn at random. Our DFT code's whole resistance differed from SIESTA's by a median 0.9%, and by at most 19%.", "lab_check": "This method missed its lab check. As a share of what measured polycrystals show for each boundary crossed, which is itself uncertain by up to twofold, the median resistance of three to five clean general boundaries was about 110% in Al, 30% in Cu and 30% in Ni. Against less certain measurements it was about 110% in Ag, 50% in Au and 90% in Mo. In Zn the search gave too few boundaries to compare. Earlier studies by this method missed too, as real boundaries in bulk metals resisted more than the calculated ones. These energies haven't been compared with measurements.", "geometry": {"chosen": "At random, from the boundaries with unlike planes on the two sides that fit a small periodic cell, are turned by over 15° and lie over 10° from a symmetric one, leaving out those near Σ3 to Σ11. It stands for a general boundary, but isn't a draw from a real film's.", "lower grain": {"plane": "(-2 -13 5)", "along_x": "[-1 -1 -3]"}, "upper grain": {"plane": "(-3 -3 2)", "along_x": "[-1 -1 -3]"}, "disorientation_deg": 33.6, "that_smallest_equivalent_rotation's_axis_from_the_boundary's_normal_deg": 90, "sigma": 33, "largest_strain_of_either_grain_in_the_plane_percent": 0.0, "r²SCAN_lattice_constants_A": [3.151, 3.151, 3.151]}, "energy_J_m2": {"r²SCAN": 2.08, "PBEsol": 2.02, "RPBE": 1.85}, "resistance": {"r²SCAN": {"specific_resistance_fOhm_m2": 0.838, "conductance_per_fOhm_m2": 0.6017, "perfect_crystal's_ballistic_conductance_per_fOhm_m2": {"lower grain": 1.22, "upper grain": 1.21}, "percent_of_channels_reflected": {"lower grain": 50.8, "upper grain": 50.1}, "percent_that_must_reflect_for_want_of_a_channel_at_the_same_wavevector_of_this_cell": {"lower grain": 6.0, "upper grain": 4.0}, "change_in_the_resistance_on_every_other_k_point_percent": 1.4}, "PBEsol": {"specific_resistance_fOhm_m2": 0.813, "conductance_per_fOhm_m2": 0.6213, "perfect_crystal's_ballistic_conductance_per_fOhm_m2": {"lower grain": 1.27, "upper grain": 1.24}, "percent_of_channels_reflected": {"lower grain": 50.9, "upper grain": 50.1}, "percent_that_must_reflect_for_want_of_a_channel_at_the_same_wavevector_of_this_cell": {"lower grain": 5.0, "upper grain": 4.0}, "change_in_the_resistance_on_every_other_k_point_percent": 1.1}, "LAK": {"specific_resistance_fOhm_m2": 0.886, "conductance_per_fOhm_m2": 0.575, "perfect_crystal's_ballistic_conductance_per_fOhm_m2": {"lower grain": 1.18, "upper grain": 1.17}, "percent_of_channels_reflected": {"lower grain": 51.2, "upper grain": 50.7}, "percent_that_must_reflect_for_want_of_a_channel_at_the_same_wavevector_of_this_cell": {"lower grain": 6.0, "upper grain": 5.0}, "change_in_the_resistance_on_every_other_k_point_percent": 1.1}}, "its_range_across_methods_as_percent_of_their_mean": 8.7, "resistivity_that_one_such_boundary_across_a_line_every_10_nm_would_add_uOhm_cm": {"r²SCAN": 8.38, "PBEsol": 8.13, "LAK": 8.86}, "resistance_over_that_of_a_wall_that_scatters_every_electron_at_random": {"r²SCAN": 1.0, "PBEsol": 1.0, "LAK": 1.0}, "copper_by_the_same_methods": {"of": "the same boundary", "specific_resistance_fOhm_m2": {"r²SCAN": 0.208, "PBEsol": 0.207, "LAK": 0.214}, "this_one's_over_that": {"r²SCAN": 4.0, "PBEsol": 3.9, "LAK": 4.1}}, "another_form_of_this_boundary": {"about": "In r²SCAN, the next form, as the relaxation's mesh ranked them.", "energy_J_m2": 2.17, "specific_resistance_fOhm_m2": 0.889}, "the_boundary": {"about": "In r²SCAN, against the perfect crystal with as many atoms. An atom is disturbed if its dozen or so nearest neighbours lie, as a root mean square, over 0.27 Å from their places on either side.", "repeat's_area_A2": 139.7, "excess_volume_A3_per_A2": 0.24, "disturbed_atoms_per_nm2": 31.5, "thickness_of_their_layer_A": 5.3, "change_in_pairs_within_3.8_A_per_nm2": {"Mo–Mo": -8.6}, "shortest_distances_A": {"Mo–Mo": {"here": 2.5, "in_the_bulk": 2.73}}, "roomiest_hole's_distance_to_its_atoms_A": {"here": 2.09, "in_the_bulk": 1.76}}, "structure": {"repeat_in_the_plane_A": [[10.4499, 0.0, 0.0], [0.0, 13.3676, 0.0]], "lower_crystal": {"fills_the_heights_below_A": 0.0, "vectors_A": [[-5.225, 0.0, 0.0], [0.0, -13.3676, 0.0], [0.475, 5.1985, 0.2239]], "atoms_A": [["Mo", 2.375, 4.085, -0.112]]}, "atoms_between_A": [["Mo", 8.073, 9.286, 0.103], ["Mo", 2.848, 9.286, 0.103], ["Mo", 8.553, 1.112, 0.344], ["Mo", 3.328, 1.112, 0.344], ["Mo", 9.024, 6.314, 0.564], ["Mo", 3.799, 6.314, 0.564], ["Mo", 9.497, 11.513, 0.778], ["Mo", 4.272, 11.513, 0.778], ["Mo", 4.752, 3.34, 1.018], ["Mo", 9.978, 3.34, 1.018], ["Mo", 5.226, 8.541, 1.22], ["Mo", 0.001, 8.541, 1.22], ["Mo", 5.701, 0.373, 1.459], ["Mo", 0.476, 0.372, 1.459], ["Mo", 0.954, 5.566, 1.682], ["Mo", 6.179, 5.566, 1.682], ["Mo", 1.421, 10.773, 1.907], ["Mo", 6.646, 10.773, 1.907], ["Mo", 7.127, 2.601, 2.141], ["Mo", 1.903, 2.601, 2.141], ["Mo", 7.601, 7.795, 2.339], ["Mo", 2.376, 7.795, 2.339], ["Mo", 2.852, 13.001, 2.58], ["Mo", 8.077, 13.001, 2.58], ["Mo", 8.559, 4.822, 2.802], ["Mo", 3.334, 4.822, 2.802], ["Mo", 9.015, 10.028, 3.008], ["Mo", 3.79, 10.028, 3.009], ["Mo", 9.502, 1.861, 3.272], ["Mo", 4.277, 1.862, 3.273], ["Mo", 9.972, 7.049, 3.463], ["Mo", 4.748, 7.049, 3.464], ["Mo", -0.01, 12.253, 3.688], ["Mo", 5.215, 12.252, 3.688], ["Mo", 5.718, 4.082, 3.944], ["Mo", 0.493, 4.082, 3.944], ["Mo", 6.166, 9.276, 4.119], ["Mo", 0.941, 9.276, 4.119], ["Mo", 6.649, 1.117, 4.363], ["Mo", 1.424, 1.117, 4.363], ["Mo", 7.119, 6.289, 4.573], ["Mo", 1.895, 6.289, 4.573], ["Mo", 7.584, 11.514, 4.833], ["Mo", 2.36, 11.514, 4.832], ["Mo", 8.095, 3.36, 5.06], ["Mo", 2.87, 3.36, 5.06], ["Mo", 3.319, 8.538, 5.231], ["Mo", 8.544, 8.539, 5.231], ["Mo", 3.803, 0.373, 5.498], ["Mo", 9.028, 0.373, 5.498], ["Mo", 9.504, 5.537, 5.692], ["Mo", 4.279, 5.537, 5.692], ["Mo", 9.913, 10.738, 5.894], ["Mo", 4.689, 10.738, 5.894], ["Mo", 5.233, 2.635, 6.208], ["Mo", 0.008, 2.634, 6.208], ["Mo", 5.689, 7.813, 6.35], ["Mo", 0.464, 7.813, 6.35], ["Mo", 6.153, 12.995, 6.558], ["Mo", 0.928, 12.995, 6.558], ["Mo", 1.475, 4.795, 6.897], ["Mo", 6.699, 4.796, 6.897], ["Mo", 7.092, 9.956, 7.014], ["Mo", 1.868, 9.955, 7.014], ["Mo", 7.627, 1.961, 7.219], ["Mo", 2.402, 1.961, 7.219], ["Mo", 8.071, 7.075, 7.363], ["Mo", 2.847, 7.074, 7.363], ["Mo", 3.205, 12.386, 7.779], ["Mo", 8.43, 12.387, 7.779], ["Mo", 3.85, 4.054, 8.184], ["Mo", 9.075, 4.053, 8.185], ["Mo", 4.189, 9.105, 8.247], ["Mo", 9.414, 9.103, 8.248], ["Mo", 5.052, 1.047, 8.38], ["Mo", 10.278, 1.047, 8.38], ["Mo", 0.055, 6.302, 8.427], ["Mo", 5.279, 6.303, 8.428], ["Mo", 0.229, 11.389, 8.585], ["Mo", 5.453, 11.391, 8.585], ["Mo", 2.583, 6.034, 9.636], ["Mo", 7.808, 6.033, 9.636], ["Mo", 7.871, 1.645, 9.686], ["Mo", 2.646, 1.646, 9.686], ["Mo", 2.709, 10.654, 9.714], ["Mo", 7.934, 10.654, 9.715], ["Mo", 6.407, 3.806, 9.969], ["Mo", 1.182, 3.807, 9.971], ["Mo", 6.543, 8.41, 9.972], ["Mo", 1.318, 8.409, 9.975], ["Mo", 1.374, 12.862, 10.336], ["Mo", 6.599, 12.862, 10.337], ["Mo", 5.008, 6.072, 10.927], ["Mo", 10.232, 6.073, 10.927], ["Mo", 5.063, 1.692, 10.939], ["Mo", 10.288, 1.693, 10.939], ["Mo", 5.09, 10.515, 10.986], ["Mo", 10.315, 10.515, 10.987], ["Mo", 3.639, 8.304, 11.466], ["Mo", 8.863, 8.304, 11.467], ["Mo", 3.595, 3.855, 11.496], ["Mo", 8.82, 3.855, 11.496], ["Mo", 3.712, 12.807, 11.525], ["Mo", 8.937, 12.807, 11.525], ["Mo", 7.389, 6.103, 12.203], ["Mo", 2.164, 6.103, 12.203], ["Mo", 7.433, 1.678, 12.261], ["Mo", 2.208, 1.678, 12.261], ["Mo", 7.455, 10.551, 12.282], ["Mo", 2.23, 10.551, 12.282], ["Mo", 6.012, 8.312, 12.845], ["Mo", 0.787, 8.312, 12.846], ["Mo", 0.775, 3.886, 12.863], ["Mo", 6.0, 3.885, 12.863], ["Mo", 0.807, 12.797, 12.925], ["Mo", 6.032, 12.796, 12.925], ["Mo", 9.784, 6.094, 13.544], ["Mo", 4.559, 6.094, 13.544], ["Mo", 4.577, 1.663, 13.571], ["Mo", 9.801, 1.663, 13.571], ["Mo", 4.59, 10.548, 13.585], ["Mo", 9.815, 10.548, 13.585], ["Mo", 3.16, 8.317, 14.202], ["Mo", 8.385, 8.317, 14.202], ["Mo", 8.379, 3.885, 14.213], ["Mo", 3.154, 3.885, 14.213], ["Mo", 8.405, 12.796, 14.238], ["Mo", 3.18, 12.797, 14.238], ["Mo", 1.718, 6.102, 14.883], ["Mo", 6.943, 6.102, 14.883], ["Mo", 1.74, 10.55, 14.909], ["Mo", 6.965, 10.55, 14.908], ["Mo", 6.958, 1.652, 14.917], ["Mo", 1.733, 1.652, 14.917], ["Mo", 0.306, 8.325, 15.56], ["Mo", 5.531, 8.325, 15.56], ["Mo", 0.309, 3.872, 15.562], ["Mo", 5.534, 3.872, 15.562], ["Mo", 0.326, 12.786, 15.588], ["Mo", 5.551, 12.786, 15.588]], "upper_crystal": {"fills_the_heights_above_A": 15.91, "vectors_A": [[0.0, -4.4559, 0.0], [5.225, 0.0, 0.0], [-1.425, 2.2279, 0.6717]], "atoms_A": [["Mo", 10.758, 12.786, 15.574]]}}, "run_times": ["r²SCAN relaxation of the bulk, in our DFT code (1 atoms): 6 s on 16 vCPUs (AMD EPYC).", "search for the boundary's low forms, on the learned potentials NEP89, PET-MAD-XS and PET-MAD, 3 runs: 2,268 to 2,289 s each on 32 vCPUs (AMD EPYC, Intel Xeon).", "r²SCAN relaxation of a form of the boundary, in our DFT code, 5 runs (268 to 284 atoms): 19 to 55 s each on one H200.", "r²SCAN single points of the grains' perfect crystals, in our DFT code, 2 runs (1 atoms): 6 to 13 s each on one H200.", "r²SCAN single point of the bicrystal, in our DFT code, 2 runs (280 to 284 atoms): 124 to 130 s each on one H200.", "PBEsol relaxation of the bulk, in our DFT code (1 atoms): 7 s on 16 vCPUs (AMD EPYC).", "PBEsol single point of the bicrystal, in our DFT code (280 atoms): 79 s on one H200.", "PBEsol single points of the grains' perfect crystals, in our DFT code (1 atoms): 12 s on one H200.", "RPBE relaxation of the bulk, in our DFT code (1 atoms): 9 s on 16 vCPUs (AMD EPYC).", "RPBE single point of the bicrystal, in our DFT code (280 atoms): 78 s on one H200.", "RPBE single points of the grains' perfect crystals, in our DFT code (1 atoms): 12 s on one H200.", "r²SCAN transmission in our DFT code, 2 runs (406 to 408 atoms): 399 to 401 s each on one H200.", "PBEsol transmission in our DFT code (406 atoms): 313 s on one H200.", "LAK transmission in our DFT code (406 atoms): 518 s on one H200."]}